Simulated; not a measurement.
{"formula": "GdOs2", "space_group": "P6_3/mmc", "property": "orbital make-up of the electronic states", "method": {"name": "r²SCAN, with Löwdin's projections of the states", "program": "our DFT code", "known_error": "In our tests on 61 crystals, our DFT code and VASP agreed within 0.05 eV on a centre and 1 point on a share nine times in ten, but another choice of orbitals often changes a share by 10 to 60% of itself, and typically moves a centre by 0.1 eV, or by 0.3 for an early metal's d and 0.7 for a metal's p."}, "notes": ["Our DFT code projects the states on free atoms' orbitals, made orthogonal by Löwdin's method, and our own script averages over energy, so counts and shares are approximate.", "A shell's centre is the mean energy of the middle 80% of its filled states, over all its element's atoms, and its marks are the means around their 10% and 90% points. Its count includes its share of the bonds, so a formally empty shell has one too.", "r²SCAN puts Gd's filled 4f states about 3 eV too high, and its empty ones too low.", "Energies are from the Fermi level, and states are counted down to −12 eV, or −17 for Gd 5d. A shell may have gaps between its marks, so its centre is a mean and needn't be a level. Weight in a distant band can pull a mark far out, and the centre too.", "Densities of states are of both spins, and are converged to about 5%, except beside narrow peaks and in dips. Those at the Fermi level are averaged over about 0.1 eV, so beside a steep edge they take in its tail.", "The rest of the states lies in shells that aren't named, such as most elements' outer s, or in no orbital, as between the atoms. Most metals' empty p shells aren't projected on, so their neighbours' counts and shares take in part of that weight.", "The d shell of Gd is wide enough to take in part of the neighbours' states, so its weight in the filled states and at the Fermi level can be too high.", "These states are calculated without spin–orbit coupling, which would split Gd 4f and Os 5d.", "The remaining notes are on the crystal's structure and ground state.", "r²SCAN can choose the wrong magnetic order in a metal."], "caution": "The crystal's structure or ground state is in some doubt; see the notes after the results.", "structure": {"cell": {"a": 5.289, "c": 8.96}, "sites": [["Gd", "4f", "1/3", "2/3", 0.0658], ["Os", "2a", 0, 0, 0], ["Os", "6h", 0.8295, 0.659, 0.25]], "relaxed_in": "r²SCAN", "starting_structure": "a measured one from the Crystallography Open Database"}, "values": {"filled_shells": {"Gd 5d": {"electrons_per_atom": 2.3, "centre_eV": -2.75, "lower_mark_eV": -5.4, "upper_mark_eV": -0.6}, "Gd 4f": {"electrons_per_atom": 7.1, "centre_eV": -4.56, "lower_mark_eV": -4.7, "upper_mark_eV": -4.3}, "Os 5d": {"electrons_per_atom": 6.9, "centre_eV": -2.93, "lower_mark_eV": -5.1, "upper_mark_eV": -0.7}}, "states_at_the_fermi_level_per_eV_per_atom": 0.88, "mean_states_per_eV_per_atom_in_ranges_from_the_fermi_level": {"−1.5 to 0 eV": 0.89, "−0.3 to 0 eV": 0.93, "0 to 0.3 eV": 0.85, "0 to 1.5 eV": 0.83}, "shares_at_the_fermi_level_percent": {"Os 5d": 76, "Gd 5d": 14, "Gd 4f": 1, "the rest": 8}, "states_at_the_fermi_level_per_eV_per_atom_of_its_element": {"Gd 5d": 0.38, "Gd 4f": 0.039, "Os 5d": 1.01}}, "ground_state": {"method": "r²SCAN", "program": "our DFT code", "energy_above_hull_meV_per_atom": 0, "magnetic_order": "ferromagnetic"}, "notes_on_the_results": {"notes": ["Within 1.5 eV of the Fermi level the density of states, per eV and atom and averaged over about 0.1 eV, is highest (1.52) at +1.35 eV. Within 1.5 eV of the Fermi level it is lowest (0.35) at +0.90 eV.", "The remaining notes are on the crystal's structure and ground state.", "Learned potentials relaxed some other structures of this formula and put them higher, and DFT didn't calculate them, so one may still be lower."]}, "run_times": {"this_property": ["Our DFT code, r²SCAN single point with density of states (12 atoms, 256 k-points, 1,568-point k-mesh for the density of states, spin-polarised): 49 s on 16 vCPUs (AMD EPYC)."]}}